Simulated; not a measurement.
{"material": "Mo₃Si on InAlP₂(110)", "family": "semiconductors under one contact", "design": {"semiconductor": "InAlP2", "face": "(110)", "contact": "Mo3Si"}, "name": "Mo₃Si on InAlP₂(110)", "semiconductor": "InAlP2", "semiconductor_face": "(110)", "contact": "Mo3Si", "contact_structure": "A15", "contact_space_group": "Pm-3n", "spin": "none, so any magnetic order is left out", "terminating_element": null, "segregated_element": null, "method": "Periodic cells of alternating semiconductor and contact, each with two interfaces and its own orientation of the contact, which takes the strain. The learned potential PET-MAD chose each cell's endings and arrangement. Our DFT code then relaxed all but the semiconductor's middle in r²SCAN (PAW, 480 eV). A barrier joins r²SCAN's Fermi level to the bulk's HSE06 band edges through the electrostatic potential in that middle, with spin–orbit coupling in the valence edge. It and the interface energy are means of the cell's two interfaces. The interface energy is against the bulk semiconductor and the strained contact, whose strain energy is the learned potential's, at the chemical potentials given, which are in the middle of any range that is left free, and against the pure element for any added atoms. That with no reservoir has each cell at the potentials that favour it least, of those that the two crystals allow with the difference between the two mixed elements held as given. A relaxation has settled once its forces are under 0.12 eV/Å and the next step promises under 0.03 eV, or once they are under 0.35 eV/Å and two steps have gained under 0.03 eV.", "check_against_measurements": {"summary": "The calculated electron barriers were compared with 84 published values, for cleanly laid metals and a few silicides on 16 semiconductors, and their difference between two semiconductors under one contact was 0.42 eV off (root mean square), or 0.38 eV without two partly finished cases. Diamond, SiC, GaN and ZnO were then set aside, as their barriers had been 0.6 to 1.2 eV off in separate checks of changing the contact, and on the other eleven it was 0.30 eV off, against 0.58 eV for predicting none, with barriers that were 0.16 eV too low on average, and nearly 0.4 eV on ZnS, ZnTe and CdTe. The difference between two contacts on one III–V crystal was worse than predicting none, and so was that between two nitrides or other such compounds on Si or Ge. On Ge, counting a later comparison, six of the seven contacts that were calculated under 0.35 eV measure 0.49 to 0.60. The ordered alloys, InAs, GaSb, AlSb, AlP, BP, BAs, BeTe, CdSe, the polar faces of CdS, compound contacts on any of these but Si and Ge, hole barriers, interface energies and the effect of changing the face are unchecked.", "properties": {"electron barrier": {"bar": "missed, with an error in a change of 0.42 eV, against a bar of 0.40 and 1.50 for predicting no change, once two partly finished cases are counted", "least_change_taken_as_resolved": "0.45 eV"}}, "failed": {"a barrier's change between two contacts on one III–V crystal": "an error in a change of 0.22 eV, against a bar of 0.40 and 0.17 for predicting no change", "a barrier's change between two nitrides or other such compounds on Si or Ge": "an error in a change of 0.36 eV, against a bar of 0.40 and 0.26 for predicting no change"}}, "notes": ["with one cell, the barrier is that of the arrangement found, and another search could give a different one", "every interface is clean and at 0 K; the search lets the outer 3 to 4 Å of each crystal mix, which for a reactive metal can take up most or all of the contact, as that may be only 11 Å thick", "the search is short and can miss the lowest arrangement, and the barriers have no image lowering or band bending", "the k-mesh is shifted to leave out the zone's centre, so states at a band's very edge aren't sampled; a negative barrier means that the Fermi level lies in the band, and its size is rough", "VASP supplied the band edges' small steps from the k-mesh to the true extrema, and the spin–orbit shift", "the two mixed elements' chemical potentials differ as the energies of formation of InP and AlP do, or as nearly as the contact allows", "InAlP₂ is an ordered crystal, which stands for the alloy with equal parts"], "caution": "Some of these results are doubtful; see the notes after them.", "electron_barrier_eV": 0.94, "hole_barrier_eV": 1.29, "hse06_band_gap_eV": 2.23, "interface_energy_J_per_m2": 1.56, "interface_energy_with_no_reservoir_J_per_m2": 1.83, "values_are": "means over the cells", "cells_without_a_result": 0, "barrier_standard_error_eV": 0.14, "barrier_standard_error_is": "from the 0.14 eV by which such a contact's cells usually scatter", "chemical_potentials_against_the_elements_eV": {"In": -0.36, "Al": -1.1, "P": -0.36, "Mo": -0.22, "Si": -0.66}, "cells": [{"contact_face": "(110)", "contact_strains_percent": [0.9, 0.6], "area_angstrom2": 68.5, "formula": "Al18In18Mo46P41Si16", "electron_barrier_eV": 0.94, "hole_barrier_eV": 1.29, "interface_energy_J_per_m2": 1.56, "rough_electron_barriers_at_the_semiconductors_upper_and_lower_faces_from_the_field_in_its_middle_eV": [1.02, 0.87], "k_mesh": [4, 4, 1], "largest_force_eV_per_angstrom": 0.101, "relaxation_settled": true, "thickest_mixed_layer_angstrom": 0.1, "contact_atoms": 62, "contact_atoms_over_3.6_angstrom_from_the_semiconductors": 40, "structure_from_the_learned_potential": {"lattice_angstrom": [[4.012, 5.692, 0.0], [-8.024, 5.692, 0.0], [0.006, -1.947, 38.929]], "species": ["Mo", "Mo", "Mo", "Mo", "Si", "Si", "Si", "Si", "Mo", "Mo", "Mo", "Mo", "P", "Mo", "Mo", "P", "In", "In", "In", "P", "P", "P", "P", "Al", "Al", "P", "P", "Al", "In", "In", "In", "P", "P", "P", "Al", "P", "Al", "P", "Al", "P", "In", "In", "In", "P", "P", "P", "Al", "P", "Al", "P", "Al", "P", "In", "In", "In", "P", "P", "P", "Al", "P", "Al", "P", "Al", "P", "In", "In", "In", "P", "P", "P", "Al", "P", "Al", "P", "Al", "P", "P", "P", "P", "In", "In", "In", "Al", "Al", "Al", "P", "P", "P", "P", "P", "P", "Mo", "Mo", "Mo", "Mo", "Si", "Si", "Si", "Si", "Mo", "Mo", "Mo", "Mo", "Mo", "Mo", "Mo", "Mo", "Mo", "Mo", "Mo", "Mo", "Si", "Si", "Si", "Si", "Mo", "Mo", "Mo", "Mo", "Mo", "Mo", "Mo", "Mo", "Mo", "Mo", "Mo", "Mo", "Si", "Si", "Si", "Si", "Mo", "Mo", "Mo", "Mo", "Mo", "Mo", "Mo", "Mo"], "cartesian_positions_angstrom": [[0.357, 1.768, -16.2], [-3.652, 4.624, -16.163], [-4.57, 7.533, -16.158], [-0.547, 4.68, -16.138], [-6.156, 5.431, -15.469], [1.96, 3.944, -15.439], [-2.165, 2.544, -15.406], [-2.061, 6.752, -15.281], [3.178, 5.974, -14.376], [-3.589, 8.988, -14.35], [0.5, 6.232, -14.334], [-0.532, 8.824, -14.257], [-0.073, 2.668, -13.933], [-4.205, 6.068, -13.844], [-1.837, 4.557, -13.699], [-6.146, 4.888, -13.184], [-5.804, 8.099, -12.563], [-2.007, 7.304, -12.431], [-2.261, 2.012, -12.336], [-4.17, 10.51, -12.292], [-0.054, 5.13, -12.23], [-3.698, 4.39, -12.103], [-5.97, 7.007, -10.154], [-3.961, 11.416, -10.035], [-4.019, 5.601, -10.008], [2.047, 6.993, -9.945], [-2.036, 6.919, -9.911], [0.017, 5.737, -9.922], [-5.988, 8.485, -8.076], [-2.043, 8.557, -7.995], [-1.998, 2.894, -7.986], [-4.023, 10.102, -8.052], [0.046, 4.362, -8.007], [-4.041, 4.371, -7.994], [-4.012, 5.692, -6.018], [-2.006, 6.986, -6.018], [-8.024, 5.692, -6.018], [-6.018, 6.986, -6.018], [0.0, 5.692, -6.018], [2.006, 6.986, -6.018], [-2.006, 8.538, -4.012], [2.006, 2.846, -4.012], [-2.006, 2.846, -4.012], [-4.012, 4.398, -4.012], [-4.012, 10.09, -4.012], [0.0, 4.398, -4.012], [-4.012, 5.692, -2.006], [-2.006, 6.986, -2.006], [-8.024, 5.692, -2.006], [-6.018, 6.986, -2.006], [0.0, 5.692, -2.006], [2.006, 6.986, -2.006], [-2.006, 8.538, 0.0], [2.006, 2.846, 0.0], [-2.006, 2.846, 0.0], [-4.012, 4.398, 0.0], [-4.012, 10.09, 0.0], [0.0, 4.398, 0.0], [-4.012, 5.692, 2.006], [-2.006, 6.986, 2.006], [-8.024, 5.692, 2.006], [-6.018, 6.986, 2.006], [0.0, 5.692, 2.006], [2.006, 6.986, 2.006], [-2.006, 8.538, 4.012], [2.006, 2.846, 4.012], [-2.006, 2.846, 4.012], [-4.012, 4.398, 4.012], [-4.012, 10.09, 4.012], [0.0, 4.398, 4.012], [-4.012, 5.692, 6.018], [-2.006, 6.986, 6.018], [-8.024, 5.692, 6.018], [-6.018, 6.986, 6.018], [0.0, 5.692, 6.018], [2.006, 6.986, 6.018], [-3.992, 10.06, 7.931], [-0.012, 4.345, 7.944], [-4.027, 4.37, 8.031], [-1.996, 8.49, 8.083], [-5.995, 8.502, 8.099], [-2.042, 2.808, 8.116], [-3.982, 11.546, 9.78], [0.051, 5.765, 9.818], [-4.07, 5.659, 10.02], [-5.974, 7.06, 10.208], [-2.062, 6.951, 10.243], [2.015, 7.005, 10.252], [0.188, 3.772, 11.229], [-3.994, 9.778, 11.258], [-4.138, 4.293, 12.067], [-5.706, 8.511, 12.328], [1.37, 5.574, 12.386], [-1.281, 5.648, 12.381], [-2.582, 8.204, 12.383], [-4.158, 6.38, 13.31], [-0.05, 7.64, 13.38], [-4.091, 10.554, 13.416], [-0.146, 3.385, 13.461], [-2.584, 4.17, 14.071], [-1.6, 9.79, 14.11], [-6.606, 7.04, 14.162], [2.412, 6.93, 14.194], [-2.104, 6.965, 14.99], [-4.091, 8.431, 15.009], [1.914, 4.141, 15.026], [-0.098, 5.529, 15.038], [-4.592, 5.562, 15.838], [-0.61, 2.691, 15.92], [-3.571, 11.258, 15.892], [0.412, 8.413, 15.86], [-6.101, 7.696, 16.723], [-2.103, 4.838, 16.718], [-2.084, 9.113, 16.719], [1.915, 6.267, 16.744], [-3.598, 6.975, 17.581], [0.414, 4.134, 17.607], [-4.598, 9.822, 17.588], [-0.593, 6.98, 17.59], [-6.102, 5.559, 18.444], [-2.098, 2.713, 18.463], [-4.098, 4.139, 18.449], [-0.088, 1.286, 18.455], [-2.595, 8.396, 19.321], [1.413, 5.562, 19.333], [-5.6, 8.402, 19.319], [-1.595, 5.555, 19.332], [-4.102, 10.54, 20.166], [-0.091, 7.694, 20.18], [-4.082, 6.276, 20.188], [-0.098, 3.413, 20.184], [-1.575, 9.853, 21.001], [2.428, 6.988, 21.05], [-6.61, 6.965, 21.025], [-2.597, 4.124, 21.071], [-4.098, 8.417, 21.895], [-0.109, 5.542, 21.899], [-2.086, 6.988, 21.956], [1.894, 4.123, 21.87]]}, "structure_relaxed_in_r2scan": {"lattice_angstrom": [[4.012, 5.692, 0.0], [-8.024, 5.692, 0.0], [0.062, -1.977, 38.921]], "species": ["Mo", "Mo", "Mo", "Mo", "Si", "Si", "Si", "Si", "Mo", "Mo", "Mo", "Mo", "P", "Mo", "Mo", "P", "In", "In", "In", "P", "P", "P", "P", "Al", "Al", "P", "P", "Al", "In", "In", "In", "P", "P", "P", "Al", "P", "Al", "P", "Al", "P", "In", "In", "In", "P", "P", "P", "Al", "P", "Al", "P", "Al", "P", "In", "In", "In", "P", "P", "P", "Al", "P", "Al", "P", "Al", "P", "In", "In", "In", "P", "P", "P", "Al", "P", "Al", "P", "Al", "P", "P", "P", "P", "In", "In", "In", "Al", "Al", "Al", "P", "P", "P", "P", "P", "P", "Mo", "Mo", "Mo", "Mo", "Si", "Si", "Si", "Si", "Mo", "Mo", "Mo", "Mo", "Mo", "Mo", "Mo", "Mo", "Mo", "Mo", "Mo", "Mo", "Si", "Si", "Si", "Si", "Mo", "Mo", "Mo", "Mo", "Mo", "Mo", "Mo", "Mo", "Mo", "Mo", "Mo", "Mo", "Si", "Si", "Si", "Si", "Mo", "Mo", "Mo", "Mo", "Mo", "Mo", "Mo", "Mo"], "cartesian_positions_angstrom": [[0.289, 1.777, -16.137], [-3.715, 4.64, -16.176], [-4.621, 7.585, -16.162], [-0.6, 4.718, -16.145], [-6.178, 5.483, -15.472], [1.874, 3.98, -15.435], [-2.206, 2.554, -15.437], [-2.123, 6.8, -15.329], [3.162, 5.95, -14.357], [-3.652, 9.088, -14.373], [0.409, 6.252, -14.348], [-0.557, 8.825, -14.274], [-0.003, 2.535, -13.806], [-4.212, 6.047, -13.833], [-1.934, 4.622, -13.725], [-6.195, 4.93, -13.201], [-5.682, 8.067, -12.478], [-2.059, 7.34, -12.432], [-2.245, 1.992, -12.373], [-4.193, 10.51, -12.232], [-0.131, 5.182, -12.276], [-3.76, 4.302, -12.096], [-5.959, 7.001, -10.108], [-3.969, 11.44, -10.008], [-4.01, 5.585, -10.02], [2.023, 6.986, -9.972], [-2.044, 6.93, -9.939], [-0.003, 5.73, -9.934], [-5.985, 8.504, -8.061], [-2.035, 8.555, -8.009], [-2.006, 2.876, -8.003], [-4.014, 10.106, -8.034], [0.031, 4.358, -8.007], [-4.032, 4.37, -7.989], [-4.012, 5.692, -6.018], [-2.006, 6.986, -6.018], [-8.024, 5.692, -6.018], [-6.018, 6.986, -6.018], [0.0, 5.692, -6.018], [2.006, 6.986, -6.018], [-2.006, 8.538, -4.012], [2.006, 2.846, -4.012], [-2.006, 2.846, -4.012], [-4.012, 4.398, -4.012], [-4.012, 10.09, -4.012], [0.0, 4.398, -4.012], [-4.012, 5.692, -2.006], [-2.006, 6.986, -2.006], [-8.024, 5.692, -2.006], [-6.018, 6.986, -2.006], [0.0, 5.692, -2.006], [2.006, 6.986, -2.006], [-2.006, 8.538, 0.0], [2.006, 2.846, 0.0], [-2.006, 2.846, 0.0], [-4.012, 4.398, 0.0], [-4.012, 10.09, 0.0], [0.0, 4.398, 0.0], [-4.012, 5.692, 2.006], [-2.006, 6.986, 2.006], [-8.024, 5.692, 2.006], [-6.018, 6.986, 2.006], [0.0, 5.692, 2.006], [2.006, 6.986, 2.006], [-2.006, 8.538, 4.012], [2.006, 2.846, 4.012], [-2.006, 2.846, 4.012], [-4.012, 4.398, 4.012], [-4.012, 10.09, 4.012], [0.0, 4.398, 4.012], [-4.012, 5.692, 6.018], [-2.006, 6.986, 6.018], [-8.024, 5.692, 6.018], [-6.018, 6.986, 6.018], [0.0, 5.692, 6.018], [2.006, 6.986, 6.018], [-3.989, 10.059, 7.934], [-0.012, 4.355, 7.949], [-4.013, 4.373, 8.028], [-1.986, 8.499, 8.074], [-5.997, 8.504, 8.099], [-2.032, 2.803, 8.12], [-3.991, 11.54, 9.779], [0.037, 5.741, 9.862], [-4.062, 5.669, 10.021], [-5.985, 7.036, 10.192], [-2.07, 6.995, 10.233], [2.014, 6.996, 10.243], [0.138, 3.738, 11.227], [-4.098, 9.815, 11.306], [-4.096, 4.272, 12.041], [-5.734, 8.404, 12.329], [1.433, 5.575, 12.357], [-1.327, 5.687, 12.353], [-2.598, 8.213, 12.394], [-4.151, 6.338, 13.282], [-0.055, 7.641, 13.366], [-4.073, 10.587, 13.42], [-0.154, 3.401, 13.446], [-2.558, 4.192, 14.066], [-1.609, 9.776, 14.095], [-6.581, 7.052, 14.12], [2.385, 6.928, 14.15], [-2.104, 6.964, 15.005], [-4.093, 8.421, 15.017], [1.923, 4.141, 15.04], [-0.081, 5.539, 15.038], [-4.582, 5.562, 15.818], [-0.603, 2.695, 15.908], [-3.554, 11.258, 15.885], [0.417, 8.413, 15.837], [-6.096, 7.684, 16.723], [-2.096, 4.833, 16.719], [-2.077, 9.108, 16.724], [1.928, 6.267, 16.728], [-3.601, 6.965, 17.561], [0.421, 4.122, 17.591], [-4.576, 9.839, 17.581], [-0.576, 6.982, 17.562], [-6.093, 5.558, 18.439], [-2.095, 2.71, 18.444], [-4.089, 4.137, 18.434], [-0.078, 1.283, 18.448], [-2.584, 8.403, 19.31], [1.435, 5.572, 19.308], [-5.605, 8.388, 19.305], [-1.594, 5.546, 19.312], [-4.085, 10.55, 20.162], [-0.084, 7.69, 20.156], [-4.078, 6.283, 20.171], [-0.083, 3.406, 20.163], [-1.564, 9.852, 20.995], [2.433, 6.992, 21.02], [-6.618, 6.958, 21.016], [-2.582, 4.112, 21.039], [-4.097, 8.416, 21.87], [-0.103, 5.548, 21.867], [-2.087, 6.983, 21.934], [1.914, 4.139, 21.835]]}}], "notes_on_the_results": {"notes": ["in cell 1 the two interfaces together are rich in the semiconductor's anions, as the search could choose among a face's endings and add atoms; a real contact with fewer to draw on could have another barrier", "the search could add or remove atoms at the chemical potentials given, as if from a reservoir, and the interface energy includes what that gained; had the two crystals been their only source, with pure elements left over or the alloy's proportions shifted, the same cells would give 1.83 J/m², or less if those elements reacted in turn"]}, "run_times": ["structure search with the learned potential PET-MAD (139 atoms): 785 s on 16 vCPUs (AMD EPYC).", "r²SCAN relaxation in our DFT code (139 atoms): 165 s on 16 vCPUs (AMD EPYC).", "r²SCAN single point in our DFT code (139 atoms): 419 s on 16 vCPUs (AMD EPYC)."]}